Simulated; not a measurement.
{"formula": "ScTi2SnC", "space_group": "P4/mmm", "property": "Bader charges", "method": {"name": "r²SCAN, with Bader's analysis of the density", "program": "our DFT code", "known_error": "In our tests on over 100 crystals, our DFT code's and VASP's mean charges of an element differed by 0.01 e in the median, and by about 0.3 e at most, in perchlorates, where our DFT code's match a calculation with all the electrons."}, "notes": ["A Bader charge is not an oxidation state: in a salt it's usually smaller, and in an alloy it also counts how the atoms share the space.", "Our own script averages the atoms' charges, and gives any maximum of the density on a bond between two like atoms of a non-metal or metalloid to those atoms.", "Electrons between the atoms, as in an electride, count as an atom's unless the density has a maximum there.", "The values leave out spin–orbit coupling."], "caution": "The crystal's structure or ground state is in some doubt; see the notes after the results.", "structure": {"cell": {"a": 4.248, "c": 4.518}, "sites": [["Sc", "1a", 0, 0, 0], ["Ti", "2e", 0, 0.5, 0.5], ["Sn", "1c", 0.5, 0.5, 0], ["C", "1b", 0, 0, 0.5]], "relaxed_in": "r²SCAN", "starting_structure": "a calculated one from the Alexandria database"}, "values": {"mean_charges_e": {"Sc": 1.5, "Ti": 1.27, "Sn": -1.74, "C": -2.3}, "mean_basin_volumes_Å3": {"Sc": 10.7, "Ti": 11.8, "Sn": 32.2, "C": 15.1}}, "ground_state": {"method": "r²SCAN", "program": "our DFT code", "energy_above_hull_meV_per_atom": 84, "magnetic_order": "ferrimagnetic"}, "notes_on_the_results": {"notes": ["The remaining notes are on the crystal's structure and ground state.", "DFT often gives a metal weak moments that the real one lacks, so this one's may not be real.", "In its magnetic order, a distortion strains the crystal by up to 0.3%, which is averaged out in the structure that is given."]}, "run_times": {"this_property": ["Our DFT code, r²SCAN single point with Bader charges (20 atoms, 256 k-points, spin-polarised): 79 s on 16 vCPUs (AMD EPYC)."]}}